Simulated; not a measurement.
{"formula": "SrCu2O3", "space_group": "Cmmm", "property": "barrier to an ion's migration", "of": {"ion": "Sr", "charge": 2, "mechanism": "vacancy", "path": "the easiest"}, "method": {"name": "HSE06 in a supercell, on paths from nudged elastic bands in the learned potential PET-OMat", "program": "The DFT code, with UPET 0.3.1 and ASE 3.30 for the paths", "known_error": "In our tests on 21 barriers of charged defects in insulators, nearly all of them vacancies, HSE06 missed the measured one by 0.16 eV on average and was too low in 17, where r²SCAN missed by 0.13 eV; none of those tests was on a magnet."}, "notes": ["The barrier is the least energy, above the lowest form of one isolated vacancy, at which the hops that were found join into an endless path. The energy to make the vacancy, its binding to other defects, and zero-point motion are left out.", "The supercell has 96 atoms and repeats every 10.5 Å, with the crystal's lattice held. The vacancy is made by removing Sr²⁺, against a uniform background charge, so no polaron goes with it. The lattice is r²SCAN's, and HSE06's own could give another barrier. The potential has no notion of charge, so its own energies may be those of another charge.", "The potential's own figures and the size corrections come from structures that the learned potential PET-OMat relaxed and DFT didn't. The potential was trained on PBE, and has no notion of charge.", "Each energy has its own size correction, for the strain between the defect and its periodic copies, which the potential finds in a cell of 288 atoms. By a sum over point charges, the charge's interaction with its copies makes the barrier too high by about 0.7 eV divided by the static permittivity, which wasn't calculated.", "HSE06 samples the supercell's whole zone with one special k-point.", "The search follows a limited number of forms and hops, and can miss a lower path.", "Fixed settings of the search for hops, unless a run says otherwise: BFGS relaxes the defect's forms to 0.015 eV/Å or for 150 steps, whichever comes first. Each hop is first relaxed halfway along, in up to 5 of the roomiest ways past the atoms in between. Only hops that may bear on a barrier, and a few more, get a band, by one of those ways. Another way gets one only if its middle lies below that band's top, so a lower way can be missed. A band starts with 5 to 9 images between its ends, and has springs of 1 eV/Å² and the improved tangent. FIRE moves it to 0.3 eV/Å or for 25 steps, and then, with its top image climbing and looser limits for the others, to 0.04 eV/Å or for 80 steps. A band that passes a resting place is split there. A top image that hasn't settled is then moved on its own, by BFGS. A hop is given up if its ends relax to other places, if over 0.12 eV/Å is left on its top image, or if an atom jumps over 2.2 Å between images. In a larger cell BFGS relaxes each form and saddle to 0.01 eV/Å or for 110 steps, with a saddle kept from moving along its unstable mode, or along its band if none is found. It counts as lost there if its fastest atom's distance to one of its 4 nearest neighbours changes by over 0.3 Å. Any band still running 120 minutes into the search is stopped, and so is any relaxation at 180 minutes.", "Fixed settings of the denser bands in PET-OMat: up to 12 hops that still have no saddle, and may decide the easiest path or the barrier that was asked for, get such bands from two starts, and keep the lower. Those have 7 to 35 images between their ends, whatever number the run has set, and springs of 5 eV/Å². FIRE moves them whole for up to 250 steps, and only then do their top images climb, by BFGS. They are given up 220 minutes into the search, and in this potential the search's other two limits on time are 180 minutes longer than usual.", "Fixed settings of DFT's correction of a hop: it takes up to 10 quasi-Newton steps, which start from the potential's force constants and move no atom over 0.2 Å. They end once the next is predicted to change the energy by under 0.02 eV, or 0.06 after the last that is allowed, and that change is added. A saddle whose first forces reach 0.15 eV/Å (rms) is also tested by a step off it, if any step is left. HSE06 takes its own such steps after the semilocal functional's, from that one's geometry and force constants wherever it has settled the cell.", "The remaining notes are on the crystal's structure and ground state.", "The measured crystal that matches it was made under high pressure, and may be only metastable at normal pressure.", "r²SCAN can choose the wrong magnetic order, or give one to a crystal that really has none."], "caution": "Some of these results are doubtful; see the notes after them.", "structure": {"cell": {"a": 3.919, "b": 11.526, "c": 3.505}, "sites": [["Sr", "2a", 0, 0, 0], ["Cu", "4j", 0, 0.3347, 0.5], ["O", "2c", 0.5, 0, 0.5], ["O", "4j", 0, 0.1703, 0.5]], "relaxed_in": "r²SCAN", "starting_structure": "a calculated one from the Materials Project"}, "values": {"barrier_eV": 2.65, "path_crosses_the_crystal": "along a", "hops_calculated_in_DFT": [{"between": "two Sr sites", "length_Å": 3.92, "direction": "along a", "saddle_above_the_lowest_form_eV": 2.65}], "neighbours_of_the_moving_ion": {"at_the_limiting_saddle": "2 O at 2.33 Å and 2 Cu at 2.66 Å", "nearest_other_atom_there": "O at 2.96 Å", "nearest_O_there_had_they_not_moved": "1.89 Å", "nearest_O_when_it_is_on_its_lattice_site": "8 at 2.63 Å"}, "size_correction_in_the_barrier_eV": -0.12, "by_the_learned_potential_alone": {"barrier_eV": 2.15, "energies_along_the_limiting_hop_without_size_correction_eV": [0.0, 0.51, 1.54, 2.16, 2.27, 2.15, 1.52, 0.5, 0.0], "limiting_hop_bows_by_Å": 1.1}}, "ground_state": {"method": "r²SCAN", "program": "dft", "energy_above_hull_meV_per_atom": 8, "magnetic_order": "antiferromagnetic"}, "notes_on_the_results": {"notes": ["For comparison, r²SCAN by the DFT code puts the limiting saddle 2.46 eV above the same form of the vacancy, with the same correction for the cell's size, where HSE06 has 2.65.", "The supercell's net moment is 0.0 μB with the vacancy at rest, and 0.0 at the saddle. Each was started from one pattern of spins, and other states of the spins or orbitals, which weren't searched, could shift the barrier.", "On the vacancy as r²SCAN had relaxed it, HSE06 found forces of 0.09 eV/Å (rms), and took 1 step, which moved atoms by up to 0.09 Å. On the saddle as r²SCAN had relaxed it, HSE06 found forces of 0.13 eV/Å (rms), and took 2 steps, which moved atoms by up to 0.17 Å.", "Of 4 candidate hops, the potential has a finished band for 3. With no correction for the cell's size, it has the limiting hop's top at 2.27 eV. The lowest hops that this calculation left to the potential are one of 3.50 Å along c, with its top at 2.82 eV; one of 6.09 Å along ⟨110⟩, at 3.24 eV. Those with no finished band include one of 5.26 Å along ⟨101⟩, whose roughly relaxed middle lies at 4.83 eV.", "HSE06's barrier was sought only for the easiest path. In the semilocal functional, the easiest path takes 2.46 eV, and joining hops into one network in all three directions takes 3.74 eV, by a calculation that rests partly on structures which only the potential relaxed. The search tries no hop longer than 6.3 Å, and the 3.74 eV hop is nearly that long, so it may have missed a lower path.", "To the potential this lattice is squeezed, with a mean pressure of 3.7 GPa, which can shift its own values. PET-OMat takes no spins as input, and learned mostly from parallel ones.", "In the supercell the potential has 2.27 eV for the saddle that limits its own easiest path, and on the same structures, with no atom moved, a second potential, MACE-MPA-0, has 1.92 eV.", "The remaining notes are on the crystal's structure and ground state.", "The crystal's relaxation began in space group Pmmn with 12 atoms in the primitive cell, and ended within 0.03 Å of the higher symmetry of space group Cmmm.", "Without a U, the gap in r²SCAN of a compound with moments on an open d shell can be several times too narrow."]}, "run_times": {"this_property": ["PBEsol+U single point, 2 runs (24 atoms, 8 k-points, spin-polarised): 11 to 12 s each on 4 vCPUs (AMD EPYC).", "PBEsol+U search for the lowest filling of the orbitals (24 atoms, 8 k-points, spin-polarised, light settings): 23 s on 4 vCPUs (AMD EPYC).", "HSE06 single point, 2 runs (24 atoms, 8 k-points, spin-polarised): 20 to 23 s each on 16 vCPUs (AMD EPYC).", "HSE06 single point, 5 runs (95 atoms, 1 k-point, spin-polarised, charged cell): 2.0 to 2.1 min each on 32 vCPUs (AMD EPYC), summing to 10 min.", "r²SCAN single point (24 atoms, 8 k-points, spin-polarised): 11 s on 4 vCPUs (AMD EPYC).", "r²SCAN single point, 9 runs (95 atoms, 1 k-point, spin-polarised, charged cell): 21 to 28 s each on 16 vCPUs (AMD EPYC), summing to 3.8 min.", "The learned potential PET-OMat, relaxations and nudged elastic bands for a vacancy's hops, then single points of the smaller cell in MACE-MPA-0 (95 atoms, at least 3 paths, minima and saddles relaxed again with 287 atoms): 5.1 min on 16 vCPUs (Intel Xeon).", "The learned potential PET-OMat, finite-difference Hessian to precondition DFT's steps, 2 runs (95 atoms): 98 s to 1.7 min each on 4 vCPUs (AMD EPYC).", "Together these used 8.2 vCPU-hours."]}}